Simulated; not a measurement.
{"formula": "Ba7Ti2Nb4O21", "space_group": "R-3m", "property": "relaxed structure and formation energy", "method": {"name": "r²SCAN", "program": "dft", "known_error": "On oxides and halides in our tests, it missed measured formation enthalpies by 0.07 eV per atom and volumes by 1% on average. Its competing phases and elements may have used any of our builds. Put on one zero, their energies agreed within 0.13 meV per atom in nine of ten, but about one magnetic run in fifty ended in another state."}, "notes": ["A learned potential took the relaxation's first steps, and DFT finished it. No distortion of lower symmetry was looked for, except any that an order of spins or orbitals brings, so the crystal may be unstable against one.", "The hull is built from a list of measured and predicted phases of these elements, in the same method. Most of those were relaxed by a learned potential and then loosely by DFT, which in a few left the potential's cell as it was.", "In our tests the cohesive energies of 22 transition metals missed by 0.4 eV per atom on average, and a compound carries its elements' errors in proportion.", "A label such as Ba1 counts that element's sites, in the structure's order.", "The formation energy is relative to bcc Ba, ω-Ti (lower in r²SCAN than its usual form), bcc Nb and O₂ molecules.", "Our list of phases has no other structure of this formula, so none was compared.", "The relaxed crystal is itself among the listed phases, one from the Materials Project.", "In a wide-gap oxide of Ti, V, Nb, Ta, Mo or W, the gap in r²SCAN is typically 0 to 15% below the measured edge of absorption, by our tests."], "values": {"formation_energy_eV_per_atom": -3.268, "energy_above_hull_meV_per_atom": 1, "cohesive_energy_eV_per_atom": 6.47, "band_gap_eV": 3.12, "gap_is_direct": true, "least_direct_gap_eV": 3.12, "density_g_per_cm3": 6.14, "volume_Å3_per_atom": 14.04, "magnetic_order": "none", "dimensions_of_bonding": 3, "is_polar": false, "nearest_neighbours_Å": {"Nb–O": 1.84, "Ti–O": 1.85, "Ba–O": 2.69}, "neighbours": {"Ba1, Ba3 and Ba4": "12 O at 2.69 to 3.03 Å [BaO₁₂ cuboctahedron]", "Ba2": "12 O (3 at 2.77, 6 at 2.93 and 3 at 3.26 Å) [BaO₁₂ anticuboctahedron]", "Ti": "6 O (3 at 1.85 and 3 at 2.21 Å) [TiO₆ octahedron, uneven bonds, angles 83 to 99°]", "Nb1": "6 O (3 at 1.94 and 3 at 2.09 Å) [NbO₆ octahedron, angles 87 to 95°]", "Nb2": "6 O (3 at 1.84 and 3 at 2.26 Å) [NbO₆ octahedron, uneven bonds, angles 82 to 101°]", "O1": "2 Nb at 2.09 Å (180° apart) and 4 Ba (2 at 2.89 and 2 at 2.92 Å)", "O2": "1 Ti at 1.85 Å, 1 Nb at 2.26 Å (Ti–O–Nb 167°) and 4 Ba (1 at 2.78, 2 at 2.90 and 1 at 3.26 Å)", "O3": "1 Nb at 1.84 Å and 4 Ba (1 at 2.69, 1 at 2.77 and 2 at 2.93 Å)", "O4": "1 Nb at 1.94 Å, 1 Ti at 2.21 Å (Nb–O–Ti 172°) and 4 Ba (1 at 2.85, 2 at 2.89 and 1 at 3.03 Å)"}, "shortest_distances_of_other_pairs_Å": {"Ba–Ti": 3.52, "Ba–Nb": 3.52, "Ba–Ba": 3.74}, "lowest_mixture_of_other_formulas": [{"formula": "Ba5Nb4O15", "space_group": "P-3m1", "share_of_atoms": 0.706, "formation_energy_eV_per_atom": -3.21, "structure_is_from": "the Materials Project"}, {"formula": "BaTiO3", "space_group": "R3m", "share_of_atoms": 0.294, "formation_energy_eV_per_atom": -3.408, "structure_is_from": "the Materials Project"}], "energy_above_that_mixture_meV_per_atom": 1}, "structure": {"cell": {"a": 5.775, "c": 49.599}, "sites": [["Ba", "3a", 0, 0, 0], ["Ba", "6c", 0, 0, 0.1497], ["Ba", "6c", 0, 0, 0.236], ["Ba", "6c", 0, 0, 0.3817], ["Ti", "6c", 0, 0, 0.0749], ["Nb", "6c", 0, 0, 0.3079], ["Nb", "6c", 0, 0, 0.4559], ["O", "9e", 0.5, 0, 0], ["O", "18h", 0.1626, 0.8374, 0.0927], ["O", "18h", 0.1636, 0.8364, 0.4729], ["O", "18h", 0.1642, 0.8358, 0.7128]], "relaxed_in": "r²SCAN", "before_relaxation": {"source": "a calculated one from the Materials Project", "space_group": "R-3m", "cell": {"a": 5.861, "c": 50.13}, "sites": [["Ba", "3a", 0, 0, 0], ["Ba", "6c", 0, 0, 0.1488], ["Ba", "6c", 0, 0, 0.2354], ["Ba", "6c", 0, 0, 0.3823], ["Ti", "6c", 0, 0, 0.0755], ["Nb", "6c", 0, 0, 0.3076], ["Nb", "6c", 0, 0, 0.4567], ["O", "9e", 0.5, 0, 0], ["O", "18h", 0.1614, 0.8386, 0.0934], ["O", "18h", 0.1639, 0.8361, 0.4736], ["O", "18h", 0.1641, 0.8359, 0.7134]]}}, "notes_on_the_results": {"notes": ["Through its 12 O, each Ba shares faces with 6 to 7 Ba, 1 to 3 Ti and 3 to 6 Nb, and corners with 9 to 12 Ba and 0 to 3 Nb. Through its 6 O, Ti shares faces with 8 Ba, and corners with 6 Nb. Through its 6 O, Nb1 shares faces with 8 Ba, and corners with 3 Ti and 3 Nb (Nb–O–Nb 180°). Through its 6 O, Nb2 shares faces with 7 Ba, and corners with 3 Ba and 3 Ti.", "No moments survive from a start with parallel spins.", "The band gap is direct, at the zone-boundary point k = (0, 0, 1.5). The conduction bands are as low at Γ, to within 0.01 eV. Here k is in the reciprocal axes of the conventional cell."]}, "run_times": {"relaxation_and_ground_state": ["The learned potential PET-MAD, first guess at the structure, which DFT may not use (34 atoms): 17 s on 4 vCPUs (AMD EPYC).", "r²SCAN single point, 2 runs (34 atoms): 16 s (25 k-points, spin-polarised) and 21 s (100 k-points) on 4 vCPUs (Intel Xeon 6975P-C).", "r²SCAN relaxation (34 atoms, 25 k-points, 8 steps): 27 s on 4 vCPUs (Intel Xeon 6975P-C).", "r²SCAN single point with band energies, 2 runs (34 atoms, 25 k-points): 13 s (bands at 23 k-points) and 22 s (bands at 6 k-points) on 4 vCPUs.", "Together these used 7.7 vCPU-minutes."]}}